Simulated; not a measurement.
{"formula": "TmCoIn5", "space_group": "P4/mmm", "property": "optical response and colour of a metal", "method": {"name": "r²SCAN", "program": "our DFT code", "known_error": "In our tests on 21 metals, its reflectance near 633 nm missed the measured one by 4 percentage points in the median, but by 19 to 28 in copper, TiN and AuAl₂, and in an earlier test by 38 in VN."}, "notes": ["The spectrum is that of independent particles, without local fields or spin–orbit coupling. The free electrons' damping isn't calculated, but taken as 0.1 eV. The transitions between bands are smeared by 0.1 eV, and their lifetimes, which would smooth peaks and dips, are left out.", "A reflectance is a flat surface's at normal incidence, and the colour is that of its mirror reflection in daylight. They and ε are means over polarisations. The film is free-standing and has that mean ε, and the sunlight is AM1.5G. The sphere is far smaller than the wavelength, and a value for a range is a mean over photon energy.", "The 4f electrons of Tm are held in the core, so every transition from or to them is missing.", "The lowest plasmon is taken as the first energy at which ε₁ rises through zero with an ε₂ under 2, or under 5 if that zero is sharp. The strongest peak of energy loss can lie far higher. Over 8 eV ε₁ often grazes zero, so the plasmon can be many eV wide, and another zero could have counted. Its energy hasn't been tested against measurement.", "The remaining notes are on the crystal's structure and ground state.", "Tm is calculated as trivalent, with its 4f electrons held in the core, so their moment and levels are left out. Its PAW file is pslibrary's, regenerated with an added f projector that was set by agreement with VASP.", "r²SCAN puts the magnetic metals Cr, Fe and Co too low in energy beside many of their compounds, so one that has been made can seem unstable, most of all where that element is among its competing phases."], "structure": {"cell": {"a": 4.525, "c": 7.393}, "sites": [["Tm", "1a", 0, 0, 0], ["Co", "1b", 0, 0, 0.5], ["In", "1c", 0.5, 0.5, 0], ["In", "4i", 0, 0.5, 0.3058]], "relaxed_in": "r²SCAN", "starting_structure": "a calculated one from the Materials Project"}, "values": {"unscreened_plasma_energy_of_free_electrons_eV": 4.43, "least_unscreened_plasma_energy_over_polarisations_eV": 3.57, "polarisation_of_plasmon_and_onset": "across c", "lowest_plasmon_eV": 12.62, "interband_onset_eV": null, "reflectance_percent": {"450 nm": 62, "550 nm": 66, "633 nm": 59, "650 nm": 58}, "permittivity_at_633_nm": {"ε1": 10, "ε2": 36}, "interband_ε2": {"0.5 eV": 39, "0.75 eV": 36, "1 eV": 29, "1.25 eV": 27, "1.5 eV": 26, "2 eV": 38, "3 eV": 18, "5 eV": 6.9}, "colour_CIELAB": {"L*": 84, "a*": -5, "b*": 2, "C*": 5}, "sunlight_absorbed_by_an_opaque_piece_percent": 39, "daylight_through_a_10_nm_film_percent": 11, "width_of_hyperbolic_range_eV": 0.0, "absorption_of_a_small_sphere_in_water_um2_per_um3": {"400 to 700 nm": 10, "700 to 1350 nm": 4.6}, "mean_interband_ε2_from_800_to_2500_nm": 31}, "ground_state": {"method": "r²SCAN", "program": "our DFT code", "energy_above_hull_meV_per_atom": 1, "magnetic_order_without_4f_moments": "none"}, "notes_on_the_results": {"notes": ["The free electrons' plasma energy is 4.43 eV (4.8 across c and 3.6 along c). The plasmon is given for light polarised across c, where the crystal conducts best. That polarisation's ε₁ first rises through zero at 1.20 eV, but with an ε₂ of 24 that is too damped to count as a plasmon. The lowest zero that is sharp, or has little loss, is the plasmon at 12.62 eV.", "Up to 8 eV, the mean ε₂ of the transitions between bands has a local peak of 41 at 2.1 eV. For light polarised across c, the ε₂ of the transitions between bands is already over 1 at 0.3 eV, the lowest energy that is looked at, so no onset is given. A clear window, in which it stays under 1 just above the plasmon, is looked for only where the plasmon lies under 5 eV.", "At 633 nm, depending on the polarisation, it reflects 56% across c and 64% along c, a contrast of 8 points.", "The absorption of a small sphere of it in water has no strong, clear peak between 0.5 and 5 eV, but rises to 75 μm² per μm³ by 5 eV. The sphere's plasmon needs ε₁ near −3.5 and a small ε₂.", "From 0.57 eV to 1.20 eV, ε₁ is negative for one polarisation and positive for another, and that is the widest of several such stretches. But to count as hyperbolic it has to be larger in size than ε₂ in both, and no such range is 0.05 eV wide. Within that stretch it comes nearest at 0.92 eV, where ε is −9.8 + 30i across c and 13 + 40i along c."]}, "run_times": {"this_property": ["Our DFT code, r²SCAN single point with independent-particle optics (7 atoms, 384 k-points, 54 empty bands): 11 min on 4 vCPUs (AMD EPYC)."]}}